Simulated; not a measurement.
{"formula": "YIn2PuSe4", "space_group": "P2/m", "property": "relaxed structure and formation energy", "method": {"name": "r²SCAN+rVV10", "program": "dft", "known_error": "On compounds of Pa to Cm in our tests, with or without rVV10, it missed over 50 measured formation enthalpies by 0.07 to 0.08 eV per atom and 147 volumes by 2.2% on average."}, "notes": ["A learned potential took the relaxation's first steps, and DFT finished it. No distortion of lower symmetry was looked for, except any that an order of spins or orbitals brings, so the crystal may be unstable against one.", "The values with spin–orbit coupling rest on a further run, with no atom moved and the spins started along c. All the others leave it out. With Pa to Cm we haven't tested the coupling's effect on the formation energy against measurement, and it can differ much between functionals and between programs.", "The hull is built from a list of measured and predicted phases of these elements, in the same method. Most of those were relaxed by a learned potential and then loosely by DFT, which in a few left the potential's cell as it was.", "In our tests the cohesive energies of 22 transition metals missed by 0.4 eV per atom on average, and a compound carries its elements' errors in proportion.", "In our tests the cohesive energies of Th to Cm missed by up to 1 eV per atom.", "The density takes Pu's mass number as 244.", "A label such as In1 counts that element's sites, in the structure's order.", "Our list of phases has no other structure of this formula, so none was compared.", "A partly filled 5f shell has several states in r²SCAN, and a calculation can end in one that is up to 0.1 eV per atom above the lowest, with another gap and another ranking of the magnetic orders.", "The moments on plutonium are the spins alone, without the orbital moment, which opposes the spin and is usually as large or larger. The real moments on plutonium, and their order, may be quite different, or they may vanish. With five 5f electrons plutonium's real moment is about 1 μB at most, and with six it is zero, so a larger spin here doesn't mean a larger real moment.", "Plutonium has no stable isotope, so this crystal is radioactive.", "r²SCAN+rVV10 can choose the wrong magnetic order, or give one to a crystal that really has none."], "values": {"formation_energy_eV_per_atom": -1.394, "energy_above_hull_meV_per_atom": 61, "cohesive_energy_eV_per_atom": 4.41, "band_gap_eV": 0.61, "gap_is_direct": false, "least_direct_gap_eV": 0.87, "density_g_per_cm3": 6.36, "volume_Å3_per_atom": 28.67, "magnetic_order": "antiferromagnetic", "kind_of_order_is_decided_in_this_method": true, "net_moment_μB_per_formula_unit": 0.0, "formation_energy_with_spin_orbit_eV_per_atom": -1.379, "band_gap_with_spin_orbit_eV": 0.66, "dimensions_of_bonding": 3, "is_polar": false, "nearest_neighbours_Å": {"Y–Se": 2.87, "Pu–Se": 2.92, "In–Se": 3.23}, "neighbours": {"Y": "6 Se at 2.87 Å [YSe₆ octahedron]", "In1": "6 Se (2 at 3.23 and 4 at 3.24 Å) [InSe₆ octahedron, angles 79 to 101°]", "In2": "6 Se at 3.28 Å [InSe₆ octahedron, angles 78 to 102°]", "Pu": "6 Se (4 at 2.92 and 2 at 2.93 Å) [PuSe₆ octahedron, angles 87 to 93°]", "Se1": "1 Y at 2.87 Å, 2 Pu at 2.92 Å and 3 In (2 at 3.24 and 1 at 3.28 Å)", "Se2": "2 Y at 2.87 Å, 1 Pu at 2.93 Å and 3 In (1 at 3.23 and 2 at 3.28 Å)"}, "lowest_mixture_of_other_formulas": [{"formula": "Y2Se3", "space_group": "Fddd", "share_of_atoms": 0.312, "formation_energy_eV_per_atom": -2.192, "structure_is_from": "the Materials Project"}, {"formula": "InSe", "space_group": "R3m", "share_of_atoms": 0.292, "formation_energy_eV_per_atom": -0.654, "structure_is_from": "the Materials Project"}, {"formula": "Pu3Se4", "space_group": "I-43d", "share_of_atoms": 0.292, "formation_energy_eV_per_atom": -1.984, "structure_is_from": "the Materials Project"}, {"formula": "In", "share_of_atoms": 0.104}], "energy_above_that_mixture_meV_per_atom": 61}, "structure": {"cell": {"a": 7.247, "b": 4.149, "c": 7.989, "beta": 107.31}, "sites": [["Y", "1a", 0, 0, 0], ["In", "1f", 0, 0.5, 0.5], ["In", "1g", 0.5, 0, 0.5], ["Pu", "1e", 0.5, 0.5, 0], ["Se", "2m", 0.2569, 0, 0.7874], ["Se", "2n", 0.2313, 0.5, 0.2105]], "relaxed_in": "r²SCAN+rVV10", "before_relaxation": {"source": "a calculated one from the Alexandria database", "space_group": "P2/m", "cell": {"a": 7.251, "b": 4.184, "c": 8.062, "beta": 107.38}, "sites": [["Y", "1a", 0, 0, 0], ["In", "1f", 0, 0.5, 0.5], ["In", "1g", 0.5, 0, 0.5], ["Pu", "1e", 0.5, 0.5, 0], ["Se", "2m", 0.2622, 0, 0.7914], ["Se", "2n", 0.233, 0.5, 0.2098]]}}, "notes_on_the_results": {"notes": ["Through its 6 Se, Y shares edges with 2 Y, 6 In and 4 Pu, and corners with 6 In. Through its 6 Se, In1 shares edges with 4 Y, 6 In and 2 Pu, and corners with 6 Pu. Through its 6 Se, In2 shares edges with 2 Y, 6 In and 4 Pu, and corners with 6 Y. Through its 6 Se, Pu shares edges with 4 Y, 6 In and 2 Pu, and corners with 6 In.", "The formation energy is relative to hcp Y (ferromagnetic in r²SCAN+rVV10, unlike the real metal; the moments lower that metal by about 40 meV per Y atom), fcc In, distorted δ-Pu (not its usual form, antiferromagnetic in r²SCAN+rVV10, unlike the real metal) and trigonal Se.", "Its gap is called direct or indirect in the zone of the magnetic cell, which is twice as large as the crystal's primitive cell and folds its bands. r²SCAN puts the filled 5f levels of plutonium too high and the empty ones too low, so the real gap may be much wider than r²SCAN's."]}, "run_times": {"relaxation_and_ground_state": ["The learned potential PET-OMat, first guess at the structure, which DFT may not use (8 atoms): 9 s on 4 vCPUs (AMD EPYC).", "r²SCAN+rVV10 single point, 6 runs (8 atoms, spin-polarised): from 1.7 min (96 k-points, light settings) to 2.4 min (48 k-points) on 4 vCPUs (Intel Xeon), summing to 13 min.", "r²SCAN+rVV10 single point, 11 runs (spin-polarised): from 15 s (16 atoms, 40 k-points, light settings) to 1.8 min (32 atoms, 24 k-points, light settings) on 16 vCPUs, summing to 9.7 min.", "r²SCAN+rVV10 relaxation, 4 runs (spin-polarised): from 39 s (8 atoms, 168 k-points, 2 steps) to 2.4 min (8 atoms, 80 k-points, 6 steps) on 16 vCPUs, summing to 6.2 min.", "r²SCAN+rVV10 single point with band energies, 3 runs (16 atoms, spin-polarised): from 50 s (84 k-points, bands at 51 k-points) to 5.3 min (84 k-points, bands at 103 k-points) on 16 vCPUs, summing to 7.2 min.", "r²SCAN+rVV10+SOC single point with band energies (16 atoms, 30 k-points, bands at 10 k-points): 9.8 min on 16 vCPUs (Intel Xeon).", "Together these used 9.6 vCPU-hours."]}}